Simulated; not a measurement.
{"property": "binding energies and charge levels of a defect pair", "host": "rhombohedral LaAlO₃", "formula": "LaAlO3", "space_group": "R-3c", "defect": "Sr on a site of La next to a vacancy of O", "symbol": "Sr_La–v_O", "method": "The defects' values and the gaps are calculated by DFT, and not measured. The main ones are the hybrid HSE06's, with PBE0's and r²SCAN's beside them where those were obtained. The program is the DFT code, a plane-wave PAW code, at 420 eV, with one mean-value k-point in each supercell. In every functional the cell is held at r²SCAN's lattice, and the host's sites and the distances between them are r²SCAN's. At each charge r²SCAN relaxed many starts in the small cell (sites, bonds made or broken, spins and random moves), and the best of those in the main cell. HSE06 then relaxed the best few at the charges that might be stable, with further starts where a carrier might settle on one atom. PBE0, whose gap is wider, relaxed HSE06's lowest states again. Charged cells have Kumagai and Oba's correction (Phys. Rev. B 89, 195205), by our own code, with the static permittivity. Band edges are the perfect crystal's in the same functional, a hybrid's from a coarse mesh plus r²SCAN's change to a fine one, and they aren't shifted to the measured gap. A hybrid's band edges have the atoms where its own relaxed perfect supercell has them. As a check of the size, r²SCAN's lowest structures were relaxed again in the large cell. There is no spin–orbit coupling, dispersion term or vibrational energy. Each run's spin is collinear and fixed. Open shells with no net spin were tried only on dangling bonds in a covalent crystal, or where some moments had turned over by themselves. Holes on separate anions were mostly tried only with parallel spins, so their net spin is undecided.", "known_error": "Against 60 measured levels of pairs, most of them in Si and none a deep one in an oxide, this method's HSE06 missed by 0.09 eV on average and by at most 0.42, so close levels or spins may be in the wrong order, and 14 of the 60 came out metastable or at or beyond a band's edge. Against 18 measured binding energies HSE06 missed by 0.21 eV on average and by at most 0.74, nearly always binding too strongly. Other functionals' values weren't checked against measurements. Levels in wide-gap oxides and nitrides are probably less sure, since they move with the share of exact exchange. The large cell moved about 95% of r²SCAN's levels and bindings by 0.09 eV or less, though it tends to move a layered host's further. Searching 61 defects again, with three times the random moves, found a lower state in HSE06 for 5 of them, by 0.2 to 0.5 eV, and at 7 of 183 stable charges.", "definitions": "The two parts are nearest neighbours of their kinds of site, and an interstitial lies beside its partner or on an atom beside it. A binding energy is the separate parts' energy less the pair's, so it's positive where they attract. At a fixed charge the parts share it in the cheapest way that their counted states allow, which may leave a hole (h⁺) or an electron (e⁻) to the crystal. At a given Fermi level each has its own stable charge, and electrons come and go at that level. A neutral defect is the lowest of its neutral state and its charged ones with their carriers given to the crystal, at the band's edge or self-trapped. Each charge has the lowest sites, shape and spin that were found for it, so a level may join states on unlike sites. Levels are thermodynamic. Stable charges, structures and unlabelled values are HSE06's. A level at or just beyond an edge is of a localised state, and may lie inside the real gap, above all where HSE06's is too narrow. Another functional's values are for the same charges, from its own valence band, and may lie outside its own gap. They're left out where no such state was obtained in it, or its lowest isn't counted. A state isn't counted if a carrier has over 30% of its weight spread on the far half of the atoms, so shallow, hydrogen-like levels are missing, and such a donor or acceptor shows as charged across the gap. Nor is one in which the host breaks down at an extreme charge, by joining its anions with more holes than the parts bring or by further atoms leaving their sites, though most that have a milder charge's shape do count, as do most pairs with v_O at +2. Such states weren't searched in full. A state's energy is its cell's less the perfect cell's, with its electrons exchanged at the valence band's top and no reservoir for its atoms. Its nearest atoms are in Å from its middle. An atom's moment is the spin in its share of the cell, which can be a neighbour's dangling bond's. A small v is a vacancy.", "notes_with_values_in_HSE06_unless_they_name_another_method": ["Some of these results are doubtful; see the notes after them."], "band_gap_eV": {"HSE06": 5.46, "PBE0": 6.2, "r2SCAN": 4.4}, "binding_energies": {"at_fixed_charge": [{"reaction": "Sr_La(0) + v_O(+2) → Sr_La–v_O(+2)", "binding_eV": {"HSE06": 0.19, "PBE0": 0.18}}, {"reaction": "Sr_La(-1) + v_O(+2) → Sr_La–v_O(+1)", "binding_eV": {"HSE06": 0.39, "PBE0": 0.38, "r2SCAN": 0.36, "r2SCAN_in_the_large_cell": 0.34}}, {"reaction": "Sr_La(-1) + v_O(+1) → Sr_La–v_O(0)", "binding_eV": {"HSE06": 0.17, "PBE0": 0.17, "r2SCAN": 0.15, "r2SCAN_in_the_large_cell": 0.14}}, {"reaction": "Sr_La(-1) + v_O(0) → Sr_La–v_O(-1)", "binding_eV": {"HSE06": -0.08, "PBE0": -0.08, "r2SCAN": -0.1, "r2SCAN_in_the_large_cell": -0.1}}], "by_fermi_level_in_HSE06": [{"fermi_level": "the valence band's top", "reaction": "Sr_La(+1) + v_O(+2) + e⁻ → Sr_La–v_O(+2)", "binding_eV": {"HSE06": 0.08}}, {"fermi_level": "mid-gap", "reaction": "Sr_La(-1) + v_O(+2) → Sr_La–v_O(+1)", "binding_eV": {"HSE06": 0.39}}, {"fermi_level": "the conduction band's bottom", "reaction": "Sr_La(-1) + v_O(0) → Sr_La–v_O(-1)", "binding_eV": {"HSE06": -0.08}}], "between_neutral_defects_in_HSE06": {"binding_eV": {"HSE06": 3.87}, "with_their_carriers_in_the_crystal": []}, "further_apart_in_r2SCAN": {"charge": 1, "about": "Some pairings beyond nearest neighbours, on the nearest pair's kinds of site, each relaxed once at its spin, with no search. A negative energy means that it's bound more strongly.", "pairings": [{"sites_apart_Å": 4.56, "energy_above_the_nearest_pair_eV": {"r2SCAN": 0.04}}, {"sites_apart_Å": 4.64, "energy_above_the_nearest_pair_eV": {"r2SCAN": 0.06}}, {"sites_apart_Å": 4.65, "energy_above_the_nearest_pair_eV": {"r2SCAN": 0.05}}, {"sites_apart_Å": 4.74, "energy_above_the_nearest_pair_eV": {"r2SCAN": 0.06}}]}}, "stable_charges_in_HSE06": [2, 1, 0, -1], "charge_transition_levels": [{"transition": "(+2/+1)", "above_valence_band_eV": {"HSE06": 0.02, "PBE0": 0.38}, "below_conduction_band_in_HSE06_eV": 5.44}, {"transition": "(+1/0)", "above_valence_band_eV": {"HSE06": 3.74, "PBE0": 4.13, "r2SCAN": 2.95, "r2SCAN_in_the_large_cell": 2.96}, "below_conduction_band_in_HSE06_eV": 1.72}, {"transition": "(0/-1)", "above_valence_band_eV": {"HSE06": 4.17, "PBE0": 4.55, "r2SCAN": 3.42, "r2SCAN_in_the_large_cell": 3.41}, "below_conduction_band_in_HSE06_eV": 1.3}], "parts_alone": {"Sr_La": {"stable_charges_in_HSE06": [1, 0, -1], "charge_transition_levels": [{"transition": "(+1/0)", "above_valence_band_eV": {"HSE06": 0.11, "PBE0": 0.47}, "below_conduction_band_in_HSE06_eV": 5.36}, {"transition": "(0/-1)", "above_valence_band_eV": {"HSE06": 0.22, "PBE0": 0.58}, "below_conduction_band_in_HSE06_eV": 5.24}]}, "v_O": {"stable_charges_in_HSE06": [2, 1, 0], "charge_transition_levels": [{"transition": "(+2/+1)", "above_valence_band_eV": {"HSE06": 3.53, "PBE0": 3.91, "r2SCAN": 2.73, "r2SCAN_in_the_large_cell": 2.75}, "below_conduction_band_in_HSE06_eV": 1.94}, {"transition": "(+1/0)", "above_valence_band_eV": {"HSE06": 3.92, "PBE0": 4.3, "r2SCAN": 3.17, "r2SCAN_in_the_large_cell": 3.17}, "below_conduction_band_in_HSE06_eV": 1.54}]}}, "states": [{"method": "HSE06", "charge": 2, "stable_for_fermi_levels_eV": [0.0, 0.02], "net_spin_μB": 1, "structure": "One Sr lies on a 12-fold site of La, with 11 O at 2.54 to 2.83 Å and 1 Al at 3.19 Å. A 6-fold site of O is empty, 2.58 Å from the Sr. Its largest moments, in μB, are 0.51 on O and 0.15 on O.", "energy_eV": {"HSE06": 3275.717}, "of_which_Kumagai_Oba_correction_eV": -0.008, "nearest_atoms": ["Sr 0.62 -1.13 0.01", "Al 0.77 2.14 -1.22", "Al -2.19 0.44 1.19", "O 0.45 3.41 0.10", "O -1.81 2.08 1.99", "O -0.84 2.64 -2.02", "O -3.13 1.37 -0.11", "O -0.64 -3.34 -0.06", "O -0.77 -0.29 2.14", "O 0.77 -2.59 2.15", "O 0.69 0.56 -2.18", "O 1.97 1.32 -0.04", "O 1.94 -1.86 -2.10", "O -2.10 -1.01 0.02", "O 3.23 -1.09 0.04", "O -0.81 -1.69 -2.24", "O 1.93 -0.10 2.24", "La -2.08 0.45 -2.28", "La 0.69 2.06 2.27", "O 2.08 -3.56 -0.02", "La -2.07 3.66 -0.02", "Al 0.64 -4.14 1.08", "Al -2.02 -2.59 -1.11", "Al 0.65 -1.04 3.25", "Al 0.63 -1.04 -3.26", "Al 3.33 -2.64 -1.12"]}, {"method": "HSE06", "charge": 1, "stable_for_fermi_levels_eV": [0.02, 3.74], "net_spin_μB": 0, "structure": "One Sr lies on a 12-fold site of La, with 11 O at 2.56 to 2.80 Å and 1 Al at 3.20 Å. A 6-fold site of O is empty, 2.61 Å from the Sr.", "energy_eV": {"HSE06": 3275.737}, "of_which_Kumagai_Oba_correction_eV": -0.054, "nearest_atoms": ["Sr 0.65 -1.13 0.00", "Al 0.73 2.15 -1.20", "Al -2.23 0.44 1.20", "O -0.88 2.63 -2.00", "O -1.83 2.08 2.00", "O 0.39 3.43 0.11", "O -3.17 1.38 -0.11", "O -0.66 -3.33 -0.06", "O 3.22 -1.09 0.06", "O 0.67 0.55 -2.16", "O -0.81 -0.30 2.16", "O -2.15 -1.00 0.03", "O 1.95 1.36 -0.03", "O 1.87 -1.93 -2.16", "O 0.74 -2.59 2.17", "O -0.86 -1.69 -2.24", "O 1.90 -0.10 2.24", "La -2.11 0.45 -2.27", "La 0.67 2.06 2.27", "O 2.05 -3.55 0.00", "La -2.11 3.65 0.00", "Al 0.61 -4.14 1.09", "Al 3.28 -2.60 -1.09", "Al 0.60 -1.06 -3.26", "Al 0.62 -1.05 3.26", "Al -2.06 -2.60 -1.10"], "next_state_found": {"method": "HSE06", "higher_by_eV": {"HSE06": 0.02}, "net_spin_μB": 0, "structure": "One Sr lies on a 12-fold site of La, with 11 O at 2.58 to 2.79 Å and 1 Al at 3.19 Å. A 6-fold site of O is empty, 2.77 Å from the Sr."}}, {"method": "HSE06", "charge": 0, "stable_for_fermi_levels_eV": [3.74, 4.17], "net_spin_μB": 1, "structure": "One Sr lies on a 12-fold site of La, with 11 O at 2.58 to 2.88 Å and 1 Al at 3.25 Å. A 6-fold site of O is empty, 2.54 Å from the Sr. Its largest moments, in μB, are 0.19 on Al and 0.19 on Al.", "energy_eV": {"HSE06": 3279.482}, "of_which_Kumagai_Oba_correction_eV": 0, "nearest_atoms": ["Sr 0.64 -1.10 0.00", "Al -2.15 0.43 1.16", "Al 0.70 2.08 -1.16", "O -0.64 -3.35 -0.05", "O 3.22 -1.12 0.05", "O -0.84 2.65 -2.08", "O -1.87 2.05 2.08", "O -3.23 1.35 -0.07", "O 0.45 3.48 0.07", "O 1.89 -1.98 -2.17", "O 0.77 -2.62 2.17", "O 0.74 0.53 -2.21", "O -0.83 -0.38 2.22", "O -2.19 -1.08 0.05", "O 2.03 1.36 -0.05", "La -2.06 0.44 -2.21", "La 0.65 2.01 2.21", "O 1.89 -0.12 2.23", "O -0.84 -1.70 -2.23", "La -2.06 3.58 0.00", "O 2.08 -3.60 0.00", "Al 3.30 -2.62 -1.09", "Al 0.62 -4.17 1.09", "Al 0.62 -1.09 -3.26", "Al 0.63 -1.08 3.26", "Al -2.04 -2.63 -1.09"], "next_state_found": {"method": "HSE06", "higher_by_eV": {"HSE06": 0.03}, "net_spin_μB": 1, "structure": "One Sr lies on a 12-fold site of La, with 11 O at 2.61 to 2.88 Å and 1 Al at 3.24 Å. A 6-fold site of O is empty, 2.71 Å from the Sr. Its largest moments, in μB, are 0.19 on Al and 0.19 on Al."}}, {"method": "HSE06", "charge": -1, "stable_for_fermi_levels_eV": [4.17, 5.46], "net_spin_μB": 0, "structure": "One Sr lies on a 12-fold site of La, with 11 O at 2.59 to 2.92 Å and 1 Al at 3.27 Å. A 6-fold site of O is empty, 2.51 Å from the Sr.", "energy_eV": {"HSE06": 3283.649}, "of_which_Kumagai_Oba_correction_eV": 0.177, "nearest_atoms": ["Sr 0.63 1.09 0.00", "Al -2.05 -0.45 -1.09", "Al 0.63 -2.01 1.09", "O 3.22 1.13 -0.05", "O -0.63 3.36 0.05", "La -2.03 -0.45 2.16", "La 0.62 -1.98 -2.16", "O -0.82 -2.67 2.13", "O -1.91 -2.05 -2.13", "O 0.78 2.64 -2.17", "O 1.89 2.00 2.17", "O -3.29 -1.34 0.05", "O 0.49 -3.52 -0.05", "O 0.76 -0.50 2.24", "O -0.82 0.41 -2.24", "O -2.21 1.12 -0.04", "O 2.08 -1.35 0.04", "O 1.90 0.13 -2.23", "O -0.83 1.71 2.23", "La -2.03 -3.51 0.00", "O 2.09 3.62 0.00", "Al 0.64 1.10 -3.27", "Al 0.63 1.10 3.27", "Al -2.04 2.65 1.09", "Al 3.31 -0.44 -1.09", "Al 0.63 4.18 -1.09"], "next_state_found": {"method": "HSE06", "higher_by_eV": {"HSE06": 0.02}, "net_spin_μB": 0, "structure": "One Sr lies on a 12-fold site of La, with 11 O at 2.57 to 2.89 Å and 1 Al at 3.27 Å. A 6-fold site of O is empty, 2.68 Å from the Sr."}}], "search": {"charges_tried": [-3, -2, -1, 0, 1, 2], "r2SCAN_relaxations_in_the_small_cell": 201, "r2SCAN_relaxations_in_the_main_cell": 18, "HSE06_relaxations": 12}, "host_crystal": {"lattice": "relaxed in r²SCAN", "primitive_cell_Å": ["-2.6840 1.5496 4.3700", "-2.6840 -1.5496 -4.3700", "0.0000 -3.0992 4.3700"], "atoms_Å": ["La -2.6840 -1.5496 -1.0925", "La -2.6840 -1.5496 5.4625", "Al 0.0000 0.0000 0.0000", "Al -2.6840 -1.5496 2.1850", "O -2.8458 0.0000 3.2775", "O -2.5221 -3.0992 1.0925", "O -3.9450 -2.4646 3.2775", "O -1.4229 -0.6346 1.0925", "O -1.2610 -2.1842 3.2775", "O -4.1069 -0.9150 1.0925"], "static_permittivity_in_r2SCAN_xx_yy_zz": [25.7, 25.7, 28.8], "supercells": {"small": {"atoms": 80, "nearest_image_Å": 10.7}, "main": {"atoms": 160, "nearest_image_Å": 13.1, "matrix": [[-1, 1, -1], [-1, 1, 3], [3, 1, -1]], "k_point": [0.23, -0.23, -0.25]}, "large": {"atoms": 330, "nearest_image_Å": 16.1}}}, "notes_on_the_results": {"notes_with_values_in_HSE06_unless_they_name_another_method": ["The search of Sr_La–v_O went no further than +2, though its parts alone reach +3 in all, so near the valence band a level may be missing and the binding too weak."]}, "run_times": ["search of many r²SCAN relaxations, four at a time, in the small cell, 10 runs (79 to 80 atoms): 330 to 1,119 s each on 16 vCPUs (AMD EPYC).", "r²SCAN relaxation, in the main cell, 23 runs: 46 to 368 s each on 8 vCPUs (AMD EPYC, Intel Xeon).", "HSE06 band edges, in the primitive cell (10 atoms): 12 s on 32 vCPUs (AMD EPYC).", "r²SCAN band edges, in the primitive cell, 2 runs (10 atoms): 6 to 11 s each on 32 vCPUs (AMD EPYC).", "HSE06 relaxation, in the main cell, 13 runs: 6 to 23 s each on one H100.", "r²SCAN relaxation, in the large cell, 4 runs: 5 to 9 s each on one H100.", "PBE0 relaxation, in the main cell, 5 runs: 6 to 20 s each on one H100.", "PBE0 band edges, in the primitive cell (10 atoms): 12 s on 32 vCPUs (AMD EPYC).", "HSE06 band edges, in the primitive cell (10 atoms): 35 s on 16 vCPUs (Intel Xeon).", "PBE0 band edges, in the primitive cell (10 atoms): 26 s on 16 vCPUs (Intel Xeon)."]}